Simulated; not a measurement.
{"formula": "NaBaClF2", "space_group": "P4mm", "property": "refractive index and optical absorption", "method": {"name": "r²SCAN by independent particles, moved to HSE06's gap, without excitons, local fields, phonons or spin–orbit coupling", "program": "dft", "known_error": "In our tests on 54 crystals with direct gaps over 1.2 eV, it missed the refractive index measured below the gap by 3% on average, while Abbe numbers were about a quarter too high, and absorption near the edge was often only half the measured."}, "notes": ["The onsets rest on HSE06's gap, which is too narrow in such halides, and leave out excitons, which lower a real edge and so take back part of that error. In our tests on five, that gap lay from 1.5 eV under the measured edge of absorption to 0.3 above it.", "The remaining notes are on the crystal's structure and ground state.", "The gap of a halide in r²SCAN is typically 25 to 35% too narrow, by our tests."], "caution": "Some of these results are doubtful; see the notes after them.", "structure": {"cell": {"a": 4.293, "c": 6.239}, "sites": [["Na", "1a", 0, 0, 0], ["Ba", "1b", 0.5, 0.5, 0.345], ["Cl", "1a", 0, 0, 0.5613], ["F", "2c", 0.5, 0, 0.1206]], "relaxed_in": "r²SCAN", "starting_structure": "a calculated one from the Alexandria database"}, "values": {"refractive_index_at_long_wavelengths": 1.51, "electronic_permittivity": 2.29, "refractive_index_at_589_nm": 1.53, "refractive_index_at_589_nm_by_polarisation": {"across c": 1.54, "along c": 1.51}, "birefringence_at_long_wavelengths": 0.03, "birefringence_at_589_nm": 0.032, "abbe_number": 57, "onset_of_direct_absorption_at_1_per_μm_eV": 7.04, "onset_above_band_gap_eV": 0.02, "onset_of_direct_absorption_at_10_per_μm_eV": 7.75, "direct_absorption_at_589_nm_per_μm": 0, "efficiency_of_an_ideal_solar_cell_0.5_μm_thick_by_direct_absorption_percent": 0.0}, "ground_state": {"method": "r²SCAN", "program": "dft", "energy_above_hull_meV_per_atom": 72, "magnetic_order": "none"}, "notes_on_the_results": {"notes": ["Every transition is moved up by 0.76 eV, which makes the least direct gap 7.02 eV, as in HSE06. That is also its band gap, to within 0.02 eV.", "The transition across r²SCAN's least direct gap, at Γ, is allowed: its Kane energy 2|p|²/m is 3.58 eV, as a mean over polarisations (5.4 across c and 0.00 along c). That is summed over the 2 transitions within about 0.03 eV of the lowest.", "Some polarisation reaches 1 per μm at 7.03 eV, and at 7.19 eV all of them do, a spread of 0.16 eV. By axis, it is first reached at 7.03 eV across c and 7.19 eV along c.", "Up to 14 eV, the mean ε₂, smoothed by 0.1 eV, has peaks of 3.8 at 10.3 eV, 2.7 at 10.9 eV and 2.2 at 12.8 eV.", "Spin–orbit coupling, which is left out, narrows the band gap by 0.07 eV, and may move the onsets by as much."]}, "run_times": {"this_property": ["HSE06 single point with band energies (5 atoms, 75 k-points, bands at 5 k-points): 12 s on 16 vCPUs (Intel Xeon).", "r²SCAN single point with independent-particle optics (5 atoms, 150 k-points, 75-point k-mesh for the optics, 49 bands, k·p interpolation between the k-points): 25 s on 4 vCPUs (Intel Xeon).", "r²SCAN single point with independent-particle optics (5 atoms, 150 k-points, 1 k-point for the optics, 20 empty bands): 12 s on 4 vCPUs (Intel Xeon).", "Together these used 5.7 vCPU-minutes."]}}